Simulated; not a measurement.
{"formula": "Pd6In2B", "space_group": "Fm-3m", "property": "optical response and colour of a metal", "method": {"name": "r²SCAN", "program": "dft", "known_error": "In our tests on 21 metals, its reflectance near 633 nm missed the measured one by 4 percentage points in the median, but by 19 to 28 in copper, TiN and AuAl₂, and in an earlier test by 38 in VN."}, "notes": ["The spectrum is that of independent particles, without local fields or spin–orbit coupling. The free electrons' damping isn't calculated, but taken as 0.1 eV. The transitions between bands are smeared by 0.1 eV, and their lifetimes, which would smooth peaks and dips, are left out.", "A reflectance is a flat surface's at normal incidence, and the colour is that of its mirror reflection in daylight. They and ε are means over polarisations. The film is free-standing and has that mean ε, and the sunlight is AM1.5G. The sphere is far smaller than the wavelength, and a value for a range is a mean over photon energy.", "The lowest plasmon is taken as the first energy at which ε₁ rises through zero with an ε₂ under 2, or under 5 if that zero is sharp."], "structure": {"cell": {"a": 8.168}, "sites": [["Pd", "24e", 0.2544, 0, 0], ["In", "8c", 0.25, 0.25, 0.25], ["B", "4a", 0, 0, 0]], "relaxed_in": "r²SCAN", "starting_structure": "a calculated one from the Alexandria database"}, "values": {"unscreened_plasma_energy_of_free_electrons_eV": 4.28, "lowest_plasmon_eV": null, "interband_onset_eV": null, "reflectance_percent": {"450 nm": 53, "550 nm": 63, "633 nm": 68, "650 nm": 68}, "permittivity_at_633_nm": {"ε1": -12, "ε2": 19}, "interband_ε2": {"0.5 eV": 35, "0.75 eV": 26, "1 eV": 57, "1.25 eV": 48, "1.5 eV": 35, "2 eV": 18, "3 eV": 8.0, "5 eV": 6.2}, "plasmonic_quality_−ε1/ε2_at_633_nm": 0.65, "colour_CIELAB": {"L*": 84, "a*": 0, "b*": 9, "C*": 9}, "sunlight_absorbed_by_an_opaque_piece_percent": 36, "daylight_through_a_10_nm_film_percent": 28, "absorption_of_a_small_sphere_in_water_um2_per_um3": {"400 to 700 nm": 22, "700 to 1350 nm": 3.5}, "mean_interband_ε2_from_800_to_2500_nm": 40}, "ground_state": {"method": "r²SCAN", "program": "dft", "energy_above_hull_meV_per_atom": 0, "magnetic_order": "none"}, "notes_on_the_results": {"notes": ["The mean ε₁ first rises through zero at 0.68 eV, but with an ε₂ of 26 that is too damped to count as a plasmon. The mean ε has no plasmon up to 24 eV.", "Up to 8 eV, the mean ε₂ of the transitions between bands has a local peak of 62 at 1.1 eV. It is already over 1 at 0.3 eV, the lowest energy that is looked at, so no onset is given.", "The absorption of a small sphere of it in water has no strong, clear peak between 0.5 and 5 eV, but rises to 67 μm² per μm³ by 5 eV. The sphere's plasmon needs ε₁ near −3.5 and a small ε₂."]}, "run_times": {"this_property": ["r²SCAN single point with independent-particle optics (9 atoms, 432 k-points, 144 bands, k·p interpolation between the k-points): 53 s on 4 vCPUs (AMD EPYC)."]}}